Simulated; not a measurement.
{"formula": "PdVTe4", "space_group": "Cm", "property": "magnetic ground state among collinear orders", "method": {"name": "r²SCAN+rVV10", "program": "dft", "known_error": "On metals of V to Ni other than oxides and halides in our tests, it told rightly whether a magnet has a net moment or is an antiferromagnet in 82 of 96, made strong magnets' net moments 14% too large on average, and gave moments to 13 of 22 that have no magnetic order. Its competing phases and elements may have used any of our builds. Put on one zero, their energies agreed within 0.13 meV per atom in nine of ten, but about one magnetic run in fifty ended in another state."}, "notes": ["The moments are spins alone, and a site's is that within a sphere whose radius is about 0.4 of its atom's shortest bond.", "A label such as Te1 counts that element's sites, in the structure's order.", "The values with spin–orbit coupling rest on a further run, with no atom moved and the spins started along c. All the others leave it out.", "Plain r²SCAN's moments in the antiferromagnetic metals that we tested were about right where the measured ones are large, but 1 to 2 μB too high where those are about 2 μB or less. Plain r²SCAN also gives moments, small or large, to many metals that have no magnetic order."], "caution": "Some of these results are doubtful; see the notes after them.", "structure": {"cell": {"a": 13.533, "b": 3.884, "c": 6.398, "beta": 113.75}, "sites": [["Pd", "2a", 0, 0, 0], ["V", "2a", 0.4866, 0, 0.5815], ["Te", "2a", 0.0982, 0, 0.4632], ["Te", "2a", 0.3899, 0, 0.1095], ["Te", "2a", 0.6423, 0, 0.98], ["Te", "2a", 0.8467, 0, 0.5663]], "relaxed_in": "r²SCAN+rVV10", "starting_structure": "a calculated one from the Alexandria database"}, "values": {"magnetic_order": "antiferromagnetic", "kind_of_order_is_decided_in_this_method": true, "net_moment_μB_per_formula_unit": 0.0, "site_moments_μB": {"Pd": [0.04, -0.04], "V": [1.45, -1.45], "Te1": [0.08, -0.08], "Te2": [0.06, -0.06], "Te3": [0.07, -0.07], "Te4": [0.1, -0.1]}, "with_spin_orbit": {"sizes_of_spin_moments_μB": {"V": 1.47}}, "without_it_on_the_same_k_points": {"sizes_of_spin_moments_μB": {"V": 1.45}}, "list_of_orders": [{"order": "the ground state's order (spins opposed in none of the V–V pairs at 3.88 Å, none at 6.39 Å and all at 7.07 Å)", "energy_meV_per_magnetic_atom": -5.7}, {"order": "spins opposed in none of the V–V pairs at 3.88 Å, none at 6.39 Å and half at 7.07 Å", "energy_meV_per_magnetic_atom": -3.4}, {"order": "spins opposed in none of the V–V pairs at 3.88 Å, half at 6.39 Å and all at 7.07 Å", "energy_meV_per_magnetic_atom": -3.0}, {"order": "spins opposed in none of the V–V pairs at 3.88 Å, all at 6.39 Å and none at 7.07 Å", "energy_meV_per_magnetic_atom": -1.6}, {"order": "parallel spins", "energy_meV_per_magnetic_atom": 0}, {"order": "spins opposed in all of the V–V pairs at 3.88 Å, none at 6.39 Å and half at 7.07 Å", "energy_meV_per_magnetic_atom": 46}]}, "ground_state": {"method": "r²SCAN+rVV10", "program": "dft", "energy_above_hull_meV_per_atom": 93}, "notes_on_the_results": {"notes": ["By their coarse meshes of k-points, the list's energies can be several meV off.", "Spins are parallel out to 6.40 Å, and opposed in all of the V–V pairs at 7.04 Å and in all at 7.46 Å. The spins form alternating (100) layers, 6.2 Å apart.", "This is the lowest state found from ten collinear starts. The list's distances and energies, per V, are from rougher runs with fewer k-points, on the structure relaxed from parallel spins. With the two compared states relaxed and with the full k-points, this state lies 6.5 meV per V below parallel spins. The list leaves out further states, from −0.4 up."]}}